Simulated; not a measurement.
{"formula": "Ba3SnP3", "space_group": "Pnma", "property": "orbital make-up of the electronic states", "method": {"name": "r²SCAN+rVV10, with Löwdin's projections of the states", "program": "our DFT code", "known_error": "In our tests on 61 crystals, our DFT code and VASP agreed within 0.05 eV on a centre and 1 point on a share nine times in ten, but another choice of orbitals often changes a share by 10 to 60% of itself, and typically moves a centre by 0.1 eV, or by 0.3 for an early metal's d and 0.7 for a metal's p."}, "notes": ["Our DFT code projects the states on free atoms' orbitals, made orthogonal by Löwdin's method, and our own script averages over energy, so counts and shares are approximate.", "A shell's centre is the mean energy of the middle 80% of its filled states, over all its element's atoms, and its marks are the means around their 10% and 90% points. Its count includes its share of the bonds, so a formally empty shell has one too.", "Energies are from the Fermi level, and states are counted down to −17 eV. A shell may have gaps between its marks, so its centre is a mean and needn't be a level. Weight in a distant band can pull a mark far out, and the centre too.", "Densities of states are of both spins, and are converged to about 5%, except beside narrow peaks and in dips. Those at the Fermi level are averaged over about 0.1 eV, so beside a steep edge they take in its tail.", "The rest of the states lies in shells that aren't named, such as most elements' outer s, or in no orbital, as between the atoms. Most metals' empty p shells aren't projected on, so their neighbours' counts and shares take in part of that weight.", "The empty d shell of Ba is projected on for the shares, and not for the counts.", "The d shell of Ba is wide enough to take in part of the neighbours' states, so its weight at the Fermi level can be too high.", "These states are calculated without spin–orbit coupling, which would split Ba 5p and Sn 5p."], "caution": "The crystal's structure or ground state is in some doubt; see the notes after the results.", "structure": {"cell": {"a": 13.22, "b": 4.849, "c": 13.717}, "sites": [["Ba", "4c", 0.0787, 0.25, 0.1075], ["Ba", "4c", 0.2799, 0.25, 0.2991], ["Ba", "4c", 0.3611, 0.25, 0.9937], ["Sn", "4c", 0.0488, 0.25, 0.6946], ["P", "4c", 0.028, 0.25, 0.3425], ["P", "4c", 0.0888, 0.25, 0.8794], ["P", "4c", 0.2343, 0.25, 0.6244]], "relaxed_in": "r²SCAN+rVV10", "starting_structure": "a calculated one from the Alexandria database"}, "values": {"filled_shells": {"Ba 5p": {"electrons_per_atom": 6.0, "centre_eV": -14.26, "lower_mark_eV": -14.7, "upper_mark_eV": -13.5}, "Sn 5s": {"electrons_per_atom": 1.4, "centre_eV": -8.2, "lower_mark_eV": -11.6, "upper_mark_eV": -3.1}, "Sn 5p": {"electrons_per_atom": 2.5, "centre_eV": null, "lower_mark_eV": null, "upper_mark_eV": -1.9}, "P 3p": {"electrons_per_atom": 4.5, "centre_eV": -2.55, "lower_mark_eV": -5.1, "upper_mark_eV": -1.6}}, "states_at_the_fermi_level_per_eV_per_atom": 0.07, "mean_states_per_eV_per_atom_in_ranges_from_the_fermi_level": {"−1.5 to 0 eV": 0.12, "−0.3 to 0 eV": 0.071, "0 to 0.3 eV": 0.086, "0 to 1.5 eV": 0.53}, "shares_at_the_fermi_level_percent": {"P 3p": 30, "Ba 5d": 27, "Sn 5s": 16, "Sn 5p": 15, "the rest": 12}, "states_at_the_fermi_level_per_eV_per_atom_of_its_element": {"Ba 5d": 0.045, "Sn 5s": 0.078, "Sn 5p": 0.076, "P 3p": 0.049}}, "ground_state": {"method": "r²SCAN+rVV10", "program": "our DFT code", "energy_above_hull_meV_per_atom": 38, "magnetic_order": "none"}, "notes_on_the_results": {"notes": ["Part of Sn 5p lies far down, among the s bands, which pull its lower mark down to −11.0 eV, and can pull its centre too, which comes out at −4.90 eV, so neither is given as a value.", "Within 1.5 eV of the Fermi level the density of states, per eV and atom and averaged over about 0.1 eV, is highest (0.94) at +1.30 eV. Within 1.5 eV of the Fermi level it is lowest (0.070) at −0.05 eV.", "The remaining notes are on the crystal's structure and ground state.", "The crystal lies 38 meV per atom above another structure of this formula, one from the Materials Project in space group P2_1/c."]}, "run_times": {"this_property": ["Our DFT code, r²SCAN+rVV10 single point with density of states, 2 runs (28 atoms, 72 k-points, 350-point k-mesh for the density of states): 2.9 to 3.9 min each on 16 vCPUs (Intel Xeon).", "Of these, the runs added for the analysis of the shells (methods run: r²SCAN+rVV10) used 47 vCPU-minutes.", "Of these, the runs added for the analysis of the Fermi level (methods run: r²SCAN+rVV10) used 62 vCPU-minutes.", "A calculation may also rest on runs that weren't added for it."]}}